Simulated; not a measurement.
{"formula": "CeNiNpS4", "space_group": "P2_1/m", "property": "altermagnetism and spin splitting", "method": {"name": "r²SCAN", "program": "dft", "known_error": "Its classing of a given order agreed with a second analysis for all 137 antiferromagnets in our tests, so it is as sure as the calculated order and structure."}, "notes": ["The values leave out spin–orbit coupling.", "The remaining notes are on the crystal's structure and ground state.", "r²SCAN leaves the 4f electron of trivalent Ce at the Fermi level, which can make an insulator a metal. A partly filled 4f shell has several states in r²SCAN, and a calculation can end in one that is up to 0.1 eV per atom above the lowest.", "A partly filled 5f shell has several states in r²SCAN, and a calculation can end in one that is up to 0.1 eV per atom above the lowest, with another gap and another ranking of the magnetic orders.", "The moments on neptunium are the spins alone, without the orbital moment, which opposes the spin and is usually as large or larger. The real moments on neptunium, and their order, may be quite different, or they may vanish.", "r²SCAN puts the filled 5f levels of neptunium too high and the empty ones too low, which can close a gap.", "r²SCAN can give a metal moments that are too large, or that the real one lacks, and can choose the wrong order."], "caution": "The crystal's structure or ground state is in some doubt; see the notes after the results.", "structure": {"cell": {"a": 6.535, "b": 5.776, "c": 7.895, "beta": 107.02}, "sites": [["Ce", "2e", 0.2317, 0.25, 0.4324], ["Ni", "2e", 0.7418, 0.25, 0.8161], ["Np", "2e", 0.2497, 0.25, 0.9411], ["S", "2e", 0.9226, 0.25, 0.0991], ["S", "2e", 0.928, 0.25, 0.6194], ["S", "4f", 0.4907, 0.5061, 0.7473]], "relaxed_in": "r²SCAN", "starting_structure": "a calculated one from the Alexandria database"}, "values": {"is_altermagnet": false, "largest_spin_moment_within_a_sphere_μB": 3.48}, "ground_state": {"method": "r²SCAN", "program": "dft", "energy_above_hull_meV_per_atom": 79, "magnetic_order": "antiferromagnetic"}, "notes_on_the_results": {"notes": ["In the calculated order, Np spins are opposed in half of the Np–Np pairs at 4.26 Å and in half at 4.65 Å. In the calculated order, Ce spins are opposed in half of the Ce–Ce pairs at 4.43 Å and in half at 4.53 Å. The real crystal's pattern can be another.", "It isn't an altermagnet, since a translation takes one spin's atoms to the other's, which makes the two spins' bands the same at every k-point. None of the orders that were searched is one.", "The remaining notes are on the crystal's structure and ground state.", "In its magnetic order, a distortion strains the crystal by up to 0.4% and shifts atoms by up to 0.05 Å, which is averaged out in the structure that is given."]}}